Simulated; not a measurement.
{"formula": "VMn11Ga2Al2", "space_group": "R-3m", "property": "magnetocrystalline anisotropy and orbital moments", "method": {"name": "r²SCAN with spin–orbit coupling, in the projected form, by second variation, summed by tetrahedra", "program": "dft", "known_error": "On 20 ferromagnetic metals in our tests, given their measured structures and orders, it had the measured easy direction for 16 and the anisotropy constant within a factor of two for 10, but another order can reverse its sign. r²SCAN has no unique form for spins that can tilt. On 60 random magnets with small cells, in the DFT code but with smearing, older PAW data and coarser k-meshes, the spin–orbit part in its multicollinear form, which we trust less, differed from the projected form's by a median of 21%, and had the other sign for 6. In the projected form, second variation came within 10% of self-consistent runs for 56 of the 58 of those that had both."}, "notes": ["The anisotropy is for 0 K, and includes the dipolar energy. We haven't tested the orbital moments against measurements.", "The remaining notes are on the crystal's structure and ground state.", "r²SCAN can give a metal moments that are too large, or that the real one lacks, and can choose the wrong order.", "r²SCAN's large moments on Mn made several metals' volumes over 5% too large in our tests."], "structure": {"cell": {"a": 4.342, "c": 42.557}, "sites": [["V", "3a", 0, 0, 0], ["Mn", "3b", 0, 0, 0.5], ["Mn", "6c", 0, 0, 0.0618], ["Mn", "6c", 0, 0, 0.1867], ["Mn", "6c", 0, 0, 0.248], ["Mn", "6c", 0, 0, 0.3117], ["Mn", "6c", 0, 0, 0.4361], ["Ga", "6c", 0, 0, 0.3733], ["Al", "6c", 0, 0, 0.1244]], "relaxed_in": "r²SCAN", "starting_structure": "a calculated one, made by putting other elements into a structure from the Materials Project or the Crystallography Open Database and relaxing it with the learned potential PET-OMat"}, "values": {"anisotropy_constant_MJ_per_m3": -0.12, "anisotropy_energy_meV_per_magnetic_atom": -0.014, "easy_plane_at_right_angles_to": "c", "direction_is_clear_of_the_k_point_error": true, "field_that_turns_it_out_of_the_plane_T": 0.37, "spin_magnetisation_T": 0.81, "orbital_moments_μB": {"spins along c": {"V": -0.022, "Mn1": 0.008, "Mn2": 0.008, "Mn3": 0.009, "Mn4": 0.008, "Mn5": 0.01, "Mn6": 0.008}, "spins along a": {"V": -0.022, "Mn1": 0.008, "Mn2": 0.008, "Mn3": 0.009, "Mn4": 0.009, "Mn5": 0.008, "Mn6": 0.01}}}, "ground_state": {"method": "r²SCAN", "program": "dft", "energy_above_hull_meV_per_atom": 18, "magnetic_order": "ferrimagnetic"}, "notes_on_the_results": {"notes": ["In the calculated order, spins are opposed in all of the Mn3–Mn4 pairs at 2.61 Å and in all of the Mn4–Mn6 pairs at 2.61 Å. An element's sites are numbered as they come in the structure. The real crystal's pattern can be another.", "Spin–orbit coupling is added to the collinear state by second variation. In r²SCAN the spin moments within atomic spheres are V −2.05, Mn1 −3.68, Mn2 3.70, Mn3 3.67, Mn4 −3.65, Mn5 3.63, Mn6 3.70, Ga −0.06, Al −0.07 μB. The magnetic atoms are taken to be those of V, Mn1, Mn2, Mn3, Mn4, Mn5 and Mn6.", "The spins lie in the plane at right angles to c. Along c they cost 0.0143 meV per magnetic atom more, so K = −0.119 MJ/m³, to within about 0.013 from the k-points and how they are summed.", "In meV per magnetic atom, the energy along a less that along c is made of −0.0122 from spin–orbit coupling in second variation with smearing, −0.0030 from removing the smearing and +0.0009 from the dipolar fields between the atoms (without a sample's shape). Half the change in each element's spin–orbit energy is V +0.0004, Mn −0.0089, Ga −0.0033, Al −0.0001. That splits what two elements cause together equally between them, and would add up to the first part if second order were exact.", "Orbital moments are means over a site's atoms, projected on orthogonalised (Löwdin) atomic orbitals, in second variation, and positive where parallel to the atom's spin.", "As a magnet it has no easy axis, and so no magnetic hardness.", "The dipolar part is summed over the spin density of the run without spin–orbit coupling. It leaves out each atom's field on itself, taking an atom to be all the points that lie nearest to it. With touching spheres as the atoms, it would be +0.0010 meV per magnetic atom, in place of +0.0009.", "In its projected form, r²SCAN sees the spin density only along the direction that is being tested, so a tilt of the spins away from that direction has no exchange field.", "The finest k-mesh has 1,568 points. The directions' energies are summed on it by tetrahedra, which have no smearing but converge more slowly with the k-mesh. The density, the spin and orbital moments and the elements' shares have a Gaussian smearing of 0.1 eV. The PAW data and the cutoff, of 528 eV, are the defaults of the DFT code."]}, "run_times": {"this_property": ["r²SCAN single point (16 atoms, 196 k-points, spin-polarised): 43 s on 4 vCPUs (Intel Xeon).", "NumPy and SciPy, dipolar sum over the spin density: 15 s on 4 vCPUs (Intel Xeon).", "r²SCAN single point with force-theorem magnetic anisotropy, continued from the converged state, 2 runs (16 atoms, 196 k-points, spin-polarised): 2.2 min and 7.4 min (1,568-point k-mesh for the non-self-consistent bands) on 4 vCPUs (Intel Xeon).", "Together these used 42 vCPU-minutes."]}}